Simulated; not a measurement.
{"formula": "In6WO12", "space_group": "R-3", "property": "point defect", "of": {"defect": "Cr on In's site"}, "method": {"name": "DD-RSH-CAM supercell at one k-point, with the atoms relaxed from where r²SCAN left them after a search in PBEsol, and corrected for its size, with r²SCAN's changes of energy in a larger supercell of 152 atoms", "program": "VASP 6.6.1, with our DFT code for the band gap and the permittivities, and pydefect 0.10.1 for the correction", "known_error": "Only four levels of V to Ni in semiconductors were checked, which were 0.5 eV from measured ones on average and up to 1.2; those tests had no larger supercell and no relaxation in the hybrid."}, "notes": ["Charges from +3 to −1 were calculated, in a supercell of 76 atoms whose images lie 9.5 Å apart. There, at one mean-value k-point, away from Γ, VASP relaxed 47 defect structures with PBEsol, and then, with r²SCAN, the best at each charge that the defect held. A relaxation stops, often at its first step in the second functional, once it is predicted to gain under 4 meV more in the first or 8 meV in the second, and that gain is counted. One that runs out of steps may have up to 50 meV left. The size correction (after Kumagai and Oba) uses a static permittivity of 18 to 45 by axis.", "Only the nearest neighbours are listed, so longer bonds may be left out.", "The remaining notes are on the crystal's structure and ground state.", "The gap in r²SCAN is typically 20 to 30% too narrow, by our tests."], "caution": "Some of these results are doubtful; see the notes after them.", "values": {"host_band_gap_eV": 4.69, "stable_charges": [3, 2, 1, 0, -1], "transition_levels": [{"charges": "+3/+2", "above_valence_band_eV": 1.01, "below_conduction_band_eV": 3.68}, {"charges": "+2/+1", "above_valence_band_eV": 1.27, "below_conduction_band_eV": 3.42}, {"charges": "+1/0", "above_valence_band_eV": 1.67, "below_conduction_band_eV": 3.03}, {"charges": "0/-1", "above_valence_band_eV": 4.27, "below_conduction_band_eV": 0.42}], "capture_of_a_carrier": {"charge_before": 1, "captures": "electron", "zero_phonon_line_eV": 3.03, "relaxation_energy_eV": 1.86, "mean_phonon_energy_meV": 75, "huang_rhys_factor": 24.8, "classical_barrier_to_nonradiative_capture_eV": 0.18, "emission_peak_if_radiative_eV": 1.17, "emission_width_at_300_K_eV": 0.93}}, "structure": {"cell": {"a": 9.517, "c": 8.951}, "sites": [["In", "18f", 0.0331, 0.2492, 0.6442], ["W", "3a", 0, 0, 0], ["O", "18f", 0.0167, 0.1766, 0.8813], ["O", "18f", 0.0193, 0.2186, 0.3945]], "relaxed_in": "r²SCAN", "starting_structure": "a measured one from the Crystallography Open Database"}, "ground_state": {"method": "r²SCAN", "program": "our DFT code", "energy_above_hull_meV_per_atom": 7, "magnetic_order": "none"}, "notes_on_the_results": {"notes": ["VASP then relaxed the perfect cell and six of the defect's structures in DD-RSH-CAM, on the same lattice. The perfect cell's atoms moved by up to 0.04 Å, which gained 0.14 eV, and the defect's structures were given the same moves beforehand. The valence-band top is the perfect cell's highest level, moved by r²SCAN's step from its k-point to the true top. The gap of 4.69 eV is DD-RSH-CAM's by our DFT code on r²SCAN's structure, plus the 0.11 eV by which relaxing widened it at the cell's k-point. These values leave out spin–orbit coupling, which hardly changes the ground state's gap. DD-RSH-CAM's share of exact exchange falls from 100% at short range to 21% at long range, which is the inverse of the crystal's electronic permittivity, and is half way between at 0.3 Å. Where a band edge is made of d levels whose shell isn't full, DD-RSH-CAM's gap can be far too wide: by 1 to 3 eV in the monoxides from MnO to NiO (Liu et al., 2020, J. Phys.: Condens. Matter 32, 015502). In our tests it is 0.7 eV too wide in TiO₂, whose shell is empty, and in LiCoO₂, whose cobalt has no moment, it is 6.5 eV where HSE06 gives 4.2.", "With r²SCAN, VASP also relaxed the states that are stable or nearly so in a larger supercell, of 152 atoms whose images lie 12.5 Å apart, and corrected them likewise. That changed their energies by +0.20 eV at +3, +0.05 eV at +2, +0.07 eV at +1 and −0.03 eV at 0. DD-RSH-CAM wasn't run in that cell, and its energies at those charges are given the same changes. A still larger cell might move a level by up to as much again, either way.", "As the Fermi level rises through the gap, the defect's charge goes from +3 to +2, then +1, then 0, then −1. (+3/+2) lies 1.01 eV above the valence-band top and 3.68 eV below the conduction-band bottom. (+2/+1) lies 1.27 eV above the valence-band top and 3.42 eV below the conduction-band bottom. (+1/0) lies 1.67 eV above the valence-band top and 3.03 eV below the conduction-band bottom. (0/−1) lies 4.27 eV above the valence-band top and 0.42 eV below the conduction-band bottom.", "Counting from the valence-band top, the study from r²SCAN's energies, in HSE06's gap of 3.7 eV, has (+3/+2) at 1.49 eV; (+2/+1) at 1.83 eV; (+1/0) at 2.10 eV. That puts (+3/+2) 2.21 eV, (+2/+1) 1.87 eV and (+1/0) 1.60 eV below HSE06's conduction-band bottom.", "At a charge of +3, it has 4 O at 1.58 to 1.64 Å, where In had 6 O at 2.07 to 2.29 Å (of which 2 O are now 2.74 to 3.26 Å away), and lies 0.5 Å off the site, and one O atom has moved 1.0 Å towards the defect's site. At a charge of +2, with one unpaired electron and 78% of the atoms' spin on one Cr, it has 5 O at 1.63 to 2.30 Å, where In had 6 O at 2.07 to 2.29 Å (of which 1 O is now 3.15 Å away), and lies 0.4 Å off the site, and one O atom has moved 0.8 Å towards the defect's site. At a charge of +1, with two unpaired electrons and 88% of the atoms' spin on one Cr, it has 5 O at 1.76 to 2.09 Å, where In had 6 O at 2.07 to 2.29 Å (of which 1 O is now 3.04 Å away), and lies 0.4 Å off the site. At a charge of 0, with three unpaired electrons and 95% of the atoms' spin on one Cr, it has 5 O at 1.91 to 2.08 Å, where In had 6 O at 2.07 to 2.29 Å (of which 1 O is now 2.85 Å away), and lies 0.3 Å off the site. At a charge of −1, with four unpaired electrons and 71% of the atoms' spin on one Cr, it has 6 O at 1.95 to 2.34 Å, where In had 6 O at 2.07 to 2.29 Å.", "The defect's own relaxation in DD-RSH-CAM gained 0.43 eV at +3, 0.19 eV at +2, 0.08 eV at +1, 0.04 eV at 0 and 0.59 eV at −1.", "At a charge of +1 the defect can capture an electron from the conduction-band bottom, which frees 3.03 eV. The atoms then move, by 4.1 amu^½ Å in mass-weighted distance, and give 1.86 eV to phonons, so the emission peaks at 1.17 eV. Of that relaxation, 0.37 eV is the correction for the cell's size, mostly for the ions' polarisation beyond it. The motion and its forces are only those within the cell. By the forces that set off that motion, the phonons' mean energy is 75 meV, and so the Huang–Rhys factor is 25. That makes the band 0.88 eV wide at half its height in the cold, and 0.93 eV at 300 K. The two states' parabolas cross 0.18 eV up, which is the classical barrier to capture without light. Any error in DD-RSH-CAM's gap passes into these energies. Stiff modes rule the phonons' mean energy, so the Huang–Rhys factor is a lower bound. This isn't the light of a transition within Cr's own d or f shells, which wasn't calculated. This hybrid's light wasn't checked against measurement.", "At a charge of +1 at least one starting structure didn't settle, or rearranged the whole cell, and is left out. Where Cr has a partly filled d or f shell, its levels are less sure, since its starting structures and spins come from semilocal functionals, and a hybrid too can misplace such a shell."]}, "run_times": {"this_property": ["Our DFT code, r²SCAN DFPT permittivity and Born charges with their ground state (19 atoms, 81 k-points, further k-points of its own for the field's response): 29 s on 16 vCPUs (AMD EPYC).", "Our DFT code, RPA@r²SCAN dielectric matrix at one q-point with its ground state (19 atoms, 4 k-points, 976 empty bands, 150 eV screening cutoff): 15 s on 16 vCPUs (AMD EPYC).", "Our DFT code, DD-RSH-CAM single point (19 atoms, 54 k-points): 64 s on 16 vCPUs (Intel Xeon).", "Our DFT code, DD-RSH-CAM's screened stand-in single point with band energies (19 atoms, 54 k-points, bands at 2 k-points): 90 s on 16 vCPUs (AMD EPYC).", "Our DFT code, r²SCAN single point (19 atoms, 54 k-points): 5 s on 4 vCPUs (Intel Xeon 6975P-C).", "Our DFT code, HSE06 single point with band energies (19 atoms, 54 k-points, bands at 2 k-points): 58 s on 16 vCPUs (AMD EPYC).", "Our DFT code, r²SCAN single point with band energies (19 atoms, 100 k-points, bands at 4 k-points): 14 s on 4 vCPUs (Intel Xeon Platinum 8488C).", "Our DFT code, r²SCAN DFPT Γ-point phonons, permittivity and Born charges with their ground state (19 atoms, 81 k-points, further k-points of its own for the field's response): 52 s on 16 vCPUs (AMD EPYC).", "pydefect, finite-size charge corrections, 53 runs: 2 to 4 s each on 4 vCPUs, summing to 2.0 min.", "Its runs, timed or not, include those on the perfect crystal, and the semilocal search for the defect's structures."]}}